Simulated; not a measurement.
{"formula": "Y2Rh6B", "space_group": "Fm-3m", "property": "optical response and colour of a metal", "method": {"name": "r²SCAN", "program": "dft", "known_error": "In our tests on 21 metals, its reflectance near 633 nm missed the measured one by 4 percentage points in the median, but by 19 to 28 in copper, TiN and AuAl₂, and in an earlier test by 38 in VN."}, "notes": ["The spectrum is that of independent particles, without local fields or spin–orbit coupling. The free electrons' damping isn't calculated, but taken as 0.1 eV. The transitions between bands are smeared by 0.1 eV, and their lifetimes, which would smooth peaks and dips, are left out.", "A reflectance is a flat surface's at normal incidence, and the colour is that of its mirror reflection in daylight. They and ε are means over polarisations. The film is free-standing and has that mean ε, and the sunlight is AM1.5G. The sphere is far smaller than the wavelength, and a value for a range is a mean over photon energy. The dip is the lowest clear local minimum from 390 to 750 nm, and its place is only rough.", "The lowest plasmon is taken as the first energy at which ε₁ rises through zero with an ε₂ under 2, or under 5 if that zero is sharp. The strongest peak of energy loss can lie far higher. Over 8 eV ε₁ often grazes zero, so the plasmon can be many eV wide, and another zero could have counted. Its energy hasn't been tested against measurement."], "values": {"unscreened_plasma_energy_of_free_electrons_eV": 5.34, "lowest_plasmon_eV": 11.81, "interband_onset_eV": null, "reflectance_percent": {"450 nm": 56, "550 nm": 49, "633 nm": 41, "650 nm": 47}, "permittivity_at_633_nm": {"ε1": 0.4, "ε2": 9.7}, "dip_in_reflectance": {"wavelength_nm": 610, "reflectance_percent": 38}, "interband_ε2": {"0.5 eV": 56, "0.75 eV": 41, "1 eV": 39, "1.25 eV": 34, "1.5 eV": 27, "2 eV": 9.7, "3 eV": 12, "5 eV": 11}, "colour_CIELAB": {"L*": 75, "a*": -6, "b*": -8, "C*": 11}, "sunlight_absorbed_by_an_opaque_piece_percent": 39, "daylight_through_a_10_nm_film_percent": 26, "absorption_of_a_small_sphere_in_water_um2_per_um3": {"400 to 700 nm": 16, "700 to 1350 nm": 4.7}, "mean_interband_ε2_from_800_to_2500_nm": 39}, "structure": {"cell": {"a": 8.166}, "sites": [["Y", "8c", 0.25, 0.25, 0.25], ["Rh", "24e", 0.2575, 0, 0], ["B", "4a", 0, 0, 0]], "relaxed_in": "r²SCAN", "starting_structure": "a calculated one from the Open Quantum Materials Database"}, "ground_state": {"method": "r²SCAN", "program": "dft", "energy_above_hull_meV_per_atom": 0, "magnetic_order": "none"}, "notes_on_the_results": {"notes": ["The mean ε₁ first rises through zero at 1.95 eV, but with an ε₂ of 9.7 that is too damped to count as a plasmon. The lowest zero that is sharp, or has little loss, is the plasmon at 11.81 eV.", "Up to 8 eV, the mean ε₂ of the transitions between bands has local peaks of 23 at 2.5 eV and 14 at 4.7 eV. It is already over 1 at 0.3 eV, the lowest energy that is looked at, so no onset is given. A clear window, in which it stays under 1 just above the plasmon, is looked for only where the plasmon lies under 5 eV.", "Between 0.5 and 5 eV, a small sphere of it in water absorbs with its most prominent peak at 1.90 eV, where its cross-section for each volume is 21 μm² per μm³ and ε is −2.5 + 9.8i. By 5 eV that cross-section has risen further, to 50. The sphere's plasmon needs ε₁ near −3.5 and a small ε₂."]}, "run_times": {"this_property": ["r²SCAN single point with independent-particle optics (9 atoms, 432 k-points, 148 bands, k·p interpolation between the k-points): 38 s on 4 vCPUs (AMD EPYC)."]}}